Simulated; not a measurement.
{"formula": "Ca5In2Sb6", "space_group": "Pbam", "property": "Mössbauer parameters", "of": {"nucleus": "121Sb"}, "method": {"name": "r²SCAN+rVV10", "program": "dft", "known_error": "In our tests its isomer shifts missed 16 measured ones by 0.5 mm/s on average, and its quadrupole couplings missed 83 measured ones of various elements, three of them Sb's, by 10% in the median."}, "notes": ["The parameters are for atoms at rest. Velocities are for the γ ray of 37.13 keV. The coupling is eQVzz, for the ground level's tabulated quadrupole moment Q of −543 mb (Stone, IAEA, INDC(NDS)-0833, 2021). A site's number counts its element's sites in the structure's order.", "The isomer shift is against InSb, from the density at the nucleus by a straight line that is fitted to the measured shifts of 16 sites. In our tests that line put InSb itself at +0.47 mm/s, and not at zero. How well it ranks similar crystals hasn't been tested.", "Spin–orbit coupling is left out, which can move the gradients at and beside In and Sb. In our tests it moved some heavy elements' by next to nothing, and Bi's in Bi₂Se₃ by over half.", "Where the asymmetry is near 1, the signs and Vzz's axis say little.", "The remaining notes are on the crystal's structure and ground state.", "The ground state's band edges weren't searched for again with spin–orbit coupling, so its gap with that may be too wide. The ground state's two gaps alone don't show whether spin–orbit coupling has inverted the bands."], "caution": "The crystal's structure or ground state is in some doubt; see the notes after the results.", "structure": {"cell": {"a": 12.085, "b": 14.233, "c": 4.564}, "sites": [["Ca", "2a", 0, 0, 0], ["Ca", "4g", 0.0904, 0.2478, 0], ["Ca", "4g", 0.1772, 0.5148, 0], ["In", "4h", 0.1634, 0.7135, 0.5], ["Sb", "4g", 0.1625, 0.8295, 0], ["Sb", "4h", 0.037, 0.4044, 0.5], ["Sb", "4h", 0.1504, 0.093, 0.5]], "relaxed_in": "r²SCAN+rVV10", "starting_structure": "a calculated one from the Materials Project"}, "values": {"sites": {"Sb1": {"isomer_shift_mm_per_s": 0.54, "quadrupole_coupling_mm_per_s": 12.01, "Vzz_1e21_V_per_m2": -27.4, "asymmetry": 0.58, "Vzz_axis": "at 86° to its shortest bond (to In)"}, "Sb2": {"isomer_shift_mm_per_s": 0.18, "quadrupole_coupling_mm_per_s": -15.94, "Vzz_1e21_V_per_m2": 36.4, "asymmetry": 0.82, "Vzz_axis": "towards a neighbouring Sb"}, "Sb3": {"isomer_shift_mm_per_s": 0.99, "quadrupole_coupling_mm_per_s": -8.95, "Vzz_1e21_V_per_m2": 20.4, "asymmetry": 0.33, "Vzz_axis": "towards a neighbouring In"}}, "mean_isomer_shift_mm_per_s": 0.57}, "ground_state": {"method": "r²SCAN+rVV10", "program": "dft", "energy_above_hull_meV_per_atom": 0, "magnetic_order": "none"}, "notes_on_the_results": {"notes": ["By Löwdin's projections, Sb1's valence shell holds 1.54 s and 3.82 p electrons, of which the p orbital along the axis of Vzz holds 1.49 electrons, and the two across it 1.16 each on average; Sb2's valence shell holds 1.60 s and 3.78 p electrons, of which the p orbital along the axis of Vzz holds 0.98 electrons, and the two across it 1.40 each on average; Sb3's valence shell holds 1.57 s and 4.07 p electrons, of which the p orbital along the axis of Vzz holds 1.18 electrons, and the two across it 1.45 each on average. These counts move charge from anions to cations, so they compare only between sites with like neighbours, and to about 0.03 electron. In our tests such counts followed large changes of a gradient, but not always those of about 10%. In a few test crystals an s electron was worth about −19 mm/s of shift, and a p electron +1.", "The remaining notes are on the crystal's structure and ground state.", "In r²SCAN+rVV10, a gap as narrow as this crystal's is often half the real one, or less."]}, "run_times": {"this_property": ["r²SCAN+rVV10 single point with electric field gradients (26 atoms, 60 k-points): 23 s on 16 vCPUs (AMD EPYC).", "r²SCAN+rVV10 single point (26 atoms, 60 k-points): 26 s on 16 vCPUs (AMD EPYC).", "Together these used 13 vCPU-minutes."]}}